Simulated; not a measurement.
{"formula": "Mg2ZnO3", "space_group": "P-3m1", "property": "point defect", "of": {"defect": "Zn on Mg's site"}, "method": {"name": "HSE06 supercell at one k-point, with the atoms held where r²SCAN left them after a search in PBEsol, and corrected for its size", "program": "VASP 6.6.1, with our DFT code for the band gap and the permittivities, and pydefect 0.10.1 for the correction", "known_error": "This sort of defect wasn't checked systematically, but donors' levels deeper than 0.1 eV were 0.3 eV from measured ones on average, and anion vacancies' 0.5 eV."}, "notes": ["Charges from +2 to −2 were calculated, in a supercell of 96 atoms whose images lie 10.4 Å apart. There, at one mean-value k-point, away from Γ, VASP relaxed 15 defect structures with PBEsol, and then, with r²SCAN, the best at each charge that the defect held. A relaxation stops, often at its first step in the second functional, once it is predicted to gain under 4 meV more in the first or 8 meV in the second, and that gain is counted. One that runs out of steps may have up to 50 meV left. The size correction (after Kumagai and Oba) uses a static permittivity of 12.3 to 14.2 by axis.", "An electron that might trap itself beside it wasn't sought.", "The remaining notes are on the crystal's structure and ground state.", "The gap in r²SCAN is typically 20 to 30% too narrow, by our tests."], "caution": "Some of these results are doubtful; see the notes after them.", "values": {"stable_charges": null, "transition_levels": null}, "structure": {"cell": {"a": 2.991, "c": 7.307}, "sites": [["Mg", "2d", "1/3", "2/3", 0.3341], ["Zn", "1a", 0, 0, 0], ["O", "1b", 0, 0, 0.5], ["O", "2d", "1/3", "2/3", 0.8283]], "relaxed_in": "r²SCAN", "starting_structure": "a calculated one from the Materials Project"}, "ground_state": {"method": "r²SCAN", "program": "our DFT code", "energy_above_hull_meV_per_atom": 34, "magnetic_order": "none"}, "notes_on_the_results": {"notes": ["VASP then ran HSE06 on two of the defect's structures and on the perfect cell, with the atoms held. Those are the states that were stable in r²SCAN or might become so, and the hybrid hasn't tested any other charge. The valence-band top is the perfect cell's highest level, moved by r²SCAN's step from its k-point to the true top, and the gap of 5.0 eV is HSE06's by our DFT code.", "Its levels in HSE06 aren't settled, since the study in r²SCAN, with self-interaction taken out, traps a hole on it, and the hybrid binds it less than that study does, and by under 0.6 eV if at all, on a structure from that study.", "Counting from the valence-band top, the study from r²SCAN's energies, in the same gap, has (+1/0) at 0.65 eV. That study's energy at a charge of +1 isn't plain r²SCAN's, whose self-interaction tends to spread a carrier. The trapped hole's energy is taken from its orbital, as calculated in the same structure without that carrier. Not all of that study's levels are settled.", "These further numbers aren't settled. By HSE06's own states, at +1 and 0, (+1/0) lies 0.04 eV above the valence-band top.", "The remaining notes are on the crystal's structure and ground state.", "Learned potentials relaxed some other structures of this formula and put them higher, and DFT didn't calculate them, so one may still be lower."]}, "run_times": {"this_property": ["Our DFT code, r²SCAN single point (6 atoms, 243 k-points): 3 s on 4 vCPUs (AMD EPYC 9R45).", "Our DFT code, HSE06 single point with band energies (6 atoms, 147 k-points, bands at 3 k-points): 15 s on 16 vCPUs (AMD EPYC).", "Our DFT code, r²SCAN single point with band energies (6 atoms, 400 k-points, bands at 4 k-points): 3 s on 4 vCPUs (AMD EPYC 9R45).", "Our DFT code, r²SCAN DFPT Γ-point phonons, permittivity and Born charges with their ground state (6 atoms, 243 k-points, further k-points of its own for the field's response): 12 s on 4 vCPUs (AMD EPYC 9R45).", "pydefect, finite-size charge corrections, 16 runs: 2 to 3 s each on 4 vCPUs (AMD EPYC), summing to 37 s.", "Its runs, timed or not, include those on the perfect crystal, and the semilocal search for the defect's structures."]}}